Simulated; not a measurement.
{"formula": "Sr2NdCu2NbO8", "space_group": "I4/mcm", "property": "phonon spectrum", "method": {"name": "harmonic phonons by finite displacements in r²SCAN", "program": "Our DFT code for the forces and phonopy 4.13 for the interpolation, with our own scripts for the force constants and sums", "known_error": "In our tests of r²SCAN, 11 of 136 crystals with a measured structure had an imaginary mode, and in 7 crystals whose lowest mode was at 20i to 73i cm⁻¹, VASP's lay within 9 cm⁻¹ of it."}, "notes": ["The force constants are from frozen waves at 4 distinct wavevectors, on a superlattice that is at least 10 Å across.", "The LO–TO splitting is from Born charges and ε∞ found by perturbation theory in our DFT code with PBEsol+U, on the crystal as relaxed in PBEsol+U, with a U of 7 eV on Cu, so the longitudinal modes and the highest frequency are less sure than the rest.", "The zone's boundary is listed only where a wave doubles the cell.", "The dispersion's lines are in the reciprocal axes of the conventional cell, and run from Γ up to the wave that doubles the primitive cell. A point with * is interpolated, which is least sure for the lowest branches, and can make a real mode imaginary. At ζ = 0 the longitudinal modes have their shift for that direction.", "A negative frequency is an imaginary one.", "Wavevectors q are in the reciprocal axes of the conventional cell.", "Our tests of these vibrations against measurement had no crystal with a partly filled 4f shell in the core.", "The remaining notes are on the crystal's structure and ground state.", "Nd is calculated as trivalent, with its 4f electrons held in the core, so their moment and levels are left out. Its PAW file is pslibrary's, regenerated with an added f projector that was set by agreement with VASP.", "r²SCAN can choose the wrong magnetic order, or give one to a crystal that really has none."], "caution": "Some of these results are doubtful; see the notes after them.", "values": {"has_imaginary_modes": true, "most_imaginary_frequency_cm-1": -100, "most_imaginary_at": "Γ", "highest_frequency_cm-1": 851, "optical_frequencies_at_gamma_cm-1": [-100, -100, 61, 61, 76, 76, 81, 81, 96, 102, 102, 113, 113, 117, 125, 125, 128, 135, 140, 143, 143, 146, 146, 151, 151, 153, 153, 160, 162, 162, 165, 173, 196, 200, 227, 227, 227, 247, 269, 269, 281, 282, 282, 284, 284, 284, 295, 298, 298, 303, 303, 311, 336, 336, 375, 375, 377, 377, 408, 408, 416, 418, 421, 422, 436, 448, 506, 516, 517, 517, 549, 572, 572, 573, 574, 574, 612, 614, 629, 716, 851], "frequencies_at_zone_boundary_cm-1": {"q = (0, 0, 1)": [-100, -100, 41, 41, 46, 46, 55, 55, 77, 83, 90, 90, 95, 100, 100, 112, 112, 120, 123, 123, 129, 143, 143, 148, 148, 150, 152, 160, 160, 160, 160, 160, 164, 169, 194, 201, 205, 228, 237, 237, 246, 256, 256, 276, 276, 281, 283, 293, 293, 294, 294, 308, 308, 312, 336, 336, 375, 375, 377, 377, 408, 408, 411, 417, 417, 418, 425, 436, 446, 507, 516, 517, 517, 551, 572, 572, 573, 574, 574, 607, 618, 716, 737, 851], "q = (1/2, 1/2, 0)": [-72, -71, 56, 81, 84, 84, 84, 85, 96, 99, 102, 102, 107, 110, 110, 115, 119, 123, 129, 131, 136, 138, 141, 146, 166, 170, 171, 172, 181, 187, 187, 189, 191, 194, 196, 202, 239, 246, 268, 268, 271, 272, 273, 281, 281, 282, 285, 291, 298, 309, 316, 317, 322, 323, 334, 355, 362, 365, 365, 369, 369, 373, 428, 437, 443, 454, 465, 469, 496, 497, 497, 498, 512, 515, 554, 554, 561, 561, 579, 586, 601, 604, 809, 809], "q = (1/2, 0, 1/2)": [79, 79, 88, 88, 92, 92, 97, 97, 100, 100, 106, 106, 109, 109, 123, 123, 131, 131, 138, 138, 150, 150, 154, 154, 165, 165, 166, 166, 174, 174, 186, 186, 212, 212, 225, 225, 234, 234, 237, 237, 246, 246, 255, 255, 265, 265, 280, 280, 295, 295, 304, 304, 312, 312, 320, 320, 340, 340, 374, 374, 401, 401, 428, 428, 437, 437, 466, 466, 479, 479, 481, 481, 543, 543, 543, 543, 565, 565, 617, 617, 626, 626, 813, 813]}, "dispersion_cm-1": {"(ζ, 0, 0)": {"ζ = 0": [-100, 0, 0, 0, 61, 61, 65, 76, 81, 81, 97, 98, 102, 111, 113, 117, 125, 125, 128, 135, 140, 143, 143, 146, 146, 151, 151, 151, 153, 159, 160, 162, 165, 173, 196, 200, 218, 227, 227, 237, 247, 269, 269, 281, 282, 284, 284, 284, 285, 295, 299, 301, 303, 303, 311, 336, 369, 375, 375, 377, 406, 408, 408, 416, 417, 421, 422, 436, 448, 506, 516, 517, 539, 549, 572, 572, 573, 574, 612, 614, 629, 654, 716, 851], "ζ = 1/2*": [76, 81, 86, 91, 91, 93, 94, 99, 101, 102, 104, 105, 107, 110, 121, 128, 132, 134, 134, 137, 149, 152, 152, 156, 163, 165, 166, 167, 173, 175, 186, 186, 211, 216, 218, 234, 234, 236, 238, 238, 239, 245, 249, 263, 265, 266, 278, 280, 284, 302, 304, 311, 312, 315, 318, 323, 323, 348, 374, 374, 399, 403, 427, 431, 433, 439, 465, 467, 479, 479, 481, 481, 542, 543, 543, 544, 565, 565, 616, 618, 626, 626, 813, 814], "ζ = 1": [-100, -100, 41, 41, 46, 46, 55, 55, 77, 83, 90, 90, 95, 100, 100, 112, 112, 120, 123, 123, 129, 143, 143, 148, 148, 150, 152, 160, 160, 160, 160, 160, 164, 169, 194, 201, 205, 228, 237, 237, 246, 256, 256, 276, 276, 281, 283, 293, 293, 294, 294, 308, 308, 312, 336, 336, 375, 375, 377, 377, 408, 408, 411, 417, 417, 418, 425, 436, 446, 507, 516, 517, 517, 551, 572, 572, 573, 574, 574, 607, 618, 716, 737, 851]}, "(ζ, ζ, 0)": {"ζ = 0": [-100, 0, 0, 0, 61, 61, 65, 76, 81, 81, 97, 98, 102, 111, 113, 117, 125, 125, 128, 135, 140, 143, 143, 146, 146, 151, 151, 151, 153, 159, 160, 162, 165, 173, 196, 200, 218, 227, 227, 237, 247, 269, 269, 281, 282, 284, 284, 284, 285, 295, 299, 301, 303, 303, 311, 336, 369, 375, 375, 377, 406, 408, 408, 416, 417, 421, 422, 436, 448, 506, 516, 517, 539, 549, 572, 572, 573, 574, 612, 614, 629, 654, 716, 851], "ζ = 1/4*": [-44, 64, 74, 83, 83, 86, 86, 90, 96, 99, 107, 110, 113, 116, 118, 123, 127, 129, 129, 131, 134, 135, 138, 153, 162, 164, 168, 169, 171, 172, 173, 179, 188, 205, 217, 218, 229, 236, 237, 243, 251, 252, 258, 262, 273, 275, 286, 290, 292, 296, 300, 304, 308, 313, 328, 342, 346, 359, 370, 373, 394, 411, 419, 422, 433, 437, 446, 446, 460, 485, 510, 529, 531, 543, 549, 559, 563, 568, 604, 611, 616, 620, 776, 837], "ζ = 1/2": [-72, -71, 56, 81, 84, 84, 84, 85, 96, 99, 102, 102, 107, 110, 110, 115, 119, 123, 129, 131, 136, 138, 141, 146, 166, 170, 171, 172, 181, 187, 187, 189, 191, 194, 196, 202, 239, 246, 268, 268, 271, 272, 273, 281, 281, 282, 285, 291, 298, 309, 316, 317, 322, 323, 334, 355, 362, 365, 365, 369, 369, 373, 428, 437, 443, 454, 465, 469, 496, 497, 497, 498, 512, 515, 554, 554, 561, 561, 579, 586, 601, 604, 809, 809]}, "(0, 0, ζ)": {"ζ = 0": [-100, -100, 0, 0, 0, 61, 61, 76, 76, 81, 81, 97, 102, 102, 113, 113, 117, 125, 125, 128, 136, 143, 143, 146, 146, 151, 151, 153, 153, 160, 162, 162, 165, 165, 173, 200, 213, 227, 227, 228, 247, 269, 269, 281, 282, 282, 284, 284, 284, 299, 299, 303, 303, 311, 336, 336, 375, 375, 377, 377, 408, 408, 416, 417, 420, 421, 422, 437, 448, 506, 516, 517, 517, 549, 572, 572, 573, 574, 574, 612, 614, 716, 724, 851], "ζ = 1/2*": [-100, -100, 22, 22, 41, 57, 57, 64, 64, 87, 87, 96, 101, 101, 113, 113, 115, 118, 124, 124, 129, 143, 143, 147, 147, 151, 152, 156, 156, 161, 162, 162, 162, 171, 181, 200, 210, 228, 231, 231, 247, 264, 264, 277, 277, 281, 283, 290, 290, 297, 297, 306, 306, 311, 336, 336, 375, 375, 377, 377, 408, 408, 415, 416, 417, 420, 423, 436, 447, 506, 516, 517, 517, 550, 572, 572, 573, 574, 574, 609, 617, 715, 732, 851], "ζ = 1": [-100, -100, 41, 41, 46, 46, 55, 55, 77, 83, 90, 90, 95, 100, 100, 112, 112, 120, 123, 123, 129, 143, 143, 148, 148, 150, 152, 160, 160, 160, 160, 160, 164, 169, 194, 201, 205, 228, 237, 237, 246, 256, 256, 276, 276, 281, 283, 293, 293, 294, 294, 308, 308, 312, 336, 336, 375, 375, 377, 377, 408, 408, 411, 417, 417, 418, 425, 436, 446, 507, 516, 517, 517, 551, 572, 572, 573, 574, 574, 607, 618, 716, 737, 851]}}, "density_of_states": {"bin_width_cm-1": 50, "percent_of_modes": [1, 11, 16, 13, 8, 12, 8, 5, 7, 4, 5, 5, 4, 0, 0, 1, 2, 0], "percent_imaginary": 0.6}, "mean_frequency_cm-1": null, "zero_point_energy_meV_per_atom": null, "vibrational_entropy_J_per_K_mol_atoms": null, "isochoric_heat_capacity_J_per_K_mol_atoms": null}, "structure": {"cell": {"a": 5.487, "c": 23.42}, "sites": [["Sr", "8g", 0, 0.5, 0.099], ["Nd", "4b", 0, 0.5, 0.25], ["Cu", "8f", 0, 0, 0.1779], ["Nb", "4c", 0, 0, 0], ["O", "8f", 0, 0, 0.0832], ["O", "8h", 0.1852, 0.6852, 0], ["O", "16l", 0.2484, 0.7484, 0.3162]], "relaxed_in": "r²SCAN", "starting_structure": "a calculated one from the Open Quantum Materials Database"}, "ground_state": {"method": "r²SCAN", "program": "our DFT code", "energy_above_hull_meV_per_atom": 0, "magnetic_order_without_4f_moments": "antiferromagnetic"}, "notes_on_the_results": {"notes": ["There are imaginary modes at 3 of the 4 wavevectors that were calculated. The lowest calculated mode is 100i cm⁻¹ at Γ. It has 50% of its kinetic energy on Nb and 46% on O, and moves the atoms mostly perpendicular to c. O moves furthest. So the crystal would distort at 0 K, unless zero-point motion prevents it. Heat can make such a structure stable, which harmonic phonons can't show.", "The optical frequencies at Γ are without the shift of the longitudinal modes, which takes none above the highest.", "The sums over the modes don't count as values, since they need every mode to be real. With every imaginary mode, which is 0.6% of all, taken as a real one of the same size, the sums over the zone give a mean frequency of 292 cm⁻¹, a zero-point energy of 54.3 meV per atom, and at 298 K an entropy of 24.0 and a heat capacity of 20.6 J/(K·mol of atoms).", "The forces are those of its calculated antiferromagnetic order at 0 K.", "The remaining notes are on the crystal's structure and ground state.", "Without a U, the gap in r²SCAN of a compound with moments on an open d shell can be several times too narrow."]}, "run_times": {"this_property": ["Our DFT code, r²SCAN single point, 60 runs (spin-polarised): from 42 s (28 atoms, 200 k-points) to 6.6 min (56 atoms, 100 k-points) on 16 vCPUs (AMD EPYC), summing to 4.0 h.", "Our DFT code, PBEsol+U single point, 2 runs (28 atoms, 25 k-points, spin-polarised): 35 to 36 s each on 4 vCPUs (AMD EPYC).", "Our DFT code, PBEsol+U single point (28 atoms, 147 k-points, spin-polarised): 56 s on 16 vCPUs (Intel Xeon).", "Our DFT code, PBEsol+U search for the lowest filling of the orbitals (28 atoms, 9 k-points, spin-polarised, light settings): 12 s on 4 vCPUs (AMD EPYC).", "Our DFT code, PBEsol+U relaxation (28 atoms, 25 k-points, spin-polarised, 8 steps): 78 s on 16 vCPUs (AMD EPYC).", "Our DFT code, PBEsol+U single point with band energies, 3 runs (28 atoms, 147 k-points, spin-polarised): from 32 s (bands at 15 k-points) to 60 s (bands at 81 k-points) on 16 vCPUs (AMD EPYC), summing to 2.2 min.", "Our DFT code, PBEsol+U DFPT permittivity and Born charges with their ground state (28 atoms, 64 k-points, spin-polarised): 27 min on 32 vCPUs (Intel Xeon).", "phonopy, phonon spectrum and thermal properties from given force constants (28 atoms): 21 s on 4 vCPUs (Intel Xeon).", "phonopy, phonon density of states from given force constants (28 atoms): 7 s on 4 vCPUs (Intel Xeon).", "phonopy, phonon dispersion from given force constants (28 atoms): 2 s on 4 vCPUs (Intel Xeon).", "Together these used 79 vCPU-hours."]}}